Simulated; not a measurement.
{"formula": "LaNiCuSn2", "space_group": "P4/nmm", "property": "orbital make-up of the electronic states", "method": {"name": "r²SCAN, with Löwdin's projections of the states", "program": "our DFT code", "known_error": "In our tests on 61 crystals, our DFT code and VASP agreed within 0.05 eV on a centre and 1 point on a share nine times in ten, but another choice of orbitals often changes a share by 10 to 60% of itself, and typically moves a centre by 0.1 eV, or by 0.3 for an early metal's d and 0.7 for a metal's p."}, "notes": ["Our DFT code projects the states on free atoms' orbitals, made orthogonal by Löwdin's method, and our own script averages over energy, so counts and shares are approximate.", "A shell's centre is the mean energy of the middle 80% of its filled states, over all its element's atoms, and its marks are the means around their 10% and 90% points. Its count includes its share of the bonds, so a formally empty shell has one too.", "Energies are from the Fermi level, and states are counted down to −12 eV, or −17 for La 5d, Sn 5s and Sn 5p. A shell may have gaps between its marks, so its centre is a mean and needn't be a level. Weight in a distant band can pull a mark far out, and the centre too.", "Densities of states are of both spins, and are converged to about 5%, except beside narrow peaks and in dips. Those at the Fermi level are averaged over about 0.1 eV, so beside a steep edge they take in its tail.", "The rest of the states lies in shells that aren't named, such as most elements' outer s, or in no orbital, as between the atoms. Most metals' empty p shells aren't projected on, so their neighbours' counts and shares take in part of that weight.", "The d shell of La is wide enough to take in part of the neighbours' states, so its weight in the filled states and at the Fermi level can be too high.", "The f shell of La is empty in the free atom, so its count is mixed in from other states, and its weight in the filled states and at the Fermi level depends much on the projection.", "These states are calculated without spin–orbit coupling, which would split Sn 5p."], "values": {"filled_shells": {"La 5d": {"electrons_per_atom": 2.2, "centre_eV": -2.31, "lower_mark_eV": -6.9, "upper_mark_eV": -0.3}, "La 4f": {"electrons_per_atom": 0.2, "centre_eV": -1.65, "lower_mark_eV": -4.5, "upper_mark_eV": -0.2}, "Ni 3d": {"electrons_per_atom": 8.9, "centre_eV": -1.64, "lower_mark_eV": -2.7, "upper_mark_eV": -0.7}, "Cu 3d": {"electrons_per_atom": 9.7, "centre_eV": -3.44, "lower_mark_eV": -4.1, "upper_mark_eV": -2.5}, "Sn 5s": {"electrons_per_atom": 1.4, "centre_eV": -7.67, "lower_mark_eV": -9.7, "upper_mark_eV": -3.0}, "Sn 5p": {"electrons_per_atom": 3.0, "centre_eV": -2.92, "lower_mark_eV": -5.9, "upper_mark_eV": -0.7}}, "states_at_the_fermi_level_per_eV_per_atom": 0.48, "mean_states_per_eV_per_atom_in_ranges_from_the_fermi_level": {"−1.5 to 0 eV": 0.91, "−0.3 to 0 eV": 0.63, "0 to 0.3 eV": 0.47, "0 to 1.5 eV": 0.36}, "shares_at_the_fermi_level_percent": {"Ni 3d": 29, "La 5d": 27, "Sn 5p": 27, "Sn 5s": 4, "Cu 3d": 4, "La 4f": 3, "the rest": 7}, "states_at_the_fermi_level_per_eV_per_atom_of_its_element": {"La 5d": 0.65, "La 4f": 0.084, "Ni 3d": 0.69, "Cu 3d": 0.09, "Sn 5s": 0.047, "Sn 5p": 0.32}}, "structure": {"origin_choice": 2, "cell": {"a": 4.48, "c": 10.449}, "sites": [["La", "2c", 0.25, 0.25, 0.2335], ["Ni", "2a", 0.75, 0.25, 0], ["Cu", "2c", 0.25, 0.25, 0.6375], ["Sn", "2b", 0.75, 0.25, 0.5], ["Sn", "2c", 0.25, 0.25, 0.8838]], "relaxed_in": "r²SCAN", "starting_structure": "a calculated one from the Open Quantum Materials Database"}, "ground_state": {"method": "r²SCAN", "program": "our DFT code", "energy_above_hull_meV_per_atom": 44, "magnetic_order": "none"}, "notes_on_the_results": {"notes": ["Within 1.5 eV of the Fermi level the density of states, per eV and atom and averaged over about 0.1 eV, is highest (2.09) at −1.40 eV. It stays above half of that from −1.83 to −1.18 eV, which reaches beyond those 1.5 eV. Within 1.5 eV of the Fermi level it is lowest (0.21) at +0.90 eV.", "The remaining notes are on the crystal's structure and ground state.", "The crystal lies 44 meV per atom above another structure of this formula, one from OQMD in space group P4/nmm too but with its atoms arranged differently."]}, "run_times": {"this_property": ["Our DFT code, r²SCAN single point with density of states (10 atoms, 256 k-points, 1,575-point k-mesh for the density of states): 14 s on 16 vCPUs (AMD EPYC)."]}}